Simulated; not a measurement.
{"formula": "Mg2Zr", "space_group": "Cmcm", "property": "Bader charges", "method": {"name": "r²SCAN, with Bader's analysis of the density", "program": "our DFT code", "known_error": "In our tests on over 100 crystals, our DFT code's and VASP's mean charges of an element differed by 0.01 e in the median, and by about 0.3 e at most, in perchlorates, where our DFT code's match a calculation with all the electrons."}, "notes": ["Sites are numbered by element in the order of the structure's list, and are given only where an element's atoms differ by 0.05 e or more.", "A Bader charge is not an oxidation state: in a salt it's usually smaller, and in an alloy it also counts how the atoms share the space.", "Our own script averages the atoms' charges, and gives any maximum of the density on a bond between two like atoms of a non-metal or metalloid to those atoms.", "Electrons between the atoms, as in an electride, count as an atom's unless the density has a maximum there."], "structure": {"cell": {"a": 3.086, "b": 17.322, "c": 5.06}, "sites": [["Mg", "4c", 0, 0.0546, 0.25], ["Mg", "4c", 0, 0.3881, 0.25], ["Zr", "4c", 0, 0.7263, 0.25]], "relaxed_in": "r²SCAN", "starting_structure": "a calculated one from the Alexandria database"}, "values": {"mean_charges_e": {"Mg": 0.59, "Zr": -1.18}, "charges_of_unlike_sites_e": {"Mg1": 0.09, "Mg2": 1.09}, "mean_basin_volumes_Å3": {"Mg": 16.2, "Zr": 35.3}}, "ground_state": {"method": "r²SCAN", "program": "our DFT code", "energy_above_hull_meV_per_atom": 71, "magnetic_order": "none"}, "notes_on_the_results": {"notes": ["The remaining notes are on the crystal's structure and ground state.", "Another structure of this formula, one from Alexandria in space group C2/m, lies 47 meV per atom below the crystal."]}, "run_times": {"this_property": ["Our DFT code, r²SCAN single point with Bader charges (6 atoms, 864 k-points): 27 s on 4 vCPUs (Intel Xeon)."]}}